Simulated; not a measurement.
{"material": "ZrO2, as a (001) film at -3% biaxial strain", "series": ["Fluorite oxides, in a cell of 32 formula units, as a (001) film at -3% strain: the host changes", "ZrO2, in a cell of 32 formula units, as a (001) film: the strain changes", "ZrO2, in a cell of 32 formula units, as a film at -3% strain: the film's plane changes"], "method": "Plane-wave PAW DFT in our DFT code, with static nuclei, in a neutral periodic cell of 32 formula units, Zr32O64. Structures were searched with the learned potential PET-MAD, which also proposed the steps, and relaxed on r²SCAN+rVV10's forces at the k-point (¼, ¼, ¼). Values in r²SCAN, PBEsol and LDA are each relaxed again in that functional, on its own lattice, and HSE06's are single points on the r²SCAN+rVV10 structures. Energies, gaps and charges are taken on four k-points that include Γ, after a search for lower electronic states, which also tries spin in the main method, and in the others if the gap is narrow. A gap is between the last filled and the first empty level there, a defect's included. The smooth cutoff is centred at 570 eV, or 510 eV in HSE06. The film is a bulk cell with no surfaces, whose plane is held at this strain from the same composition's stress-free polar phase (positive is tensile). It can stretch and shear out of that plane. The polar phase's long axis is a, its polar and spacer layers alternate along b, and its polar axis is c. Space groups are those of the pure oxides. Each phase was tested for a plateau by relaxing its atoms further, towards 0.001 eV/Å, and then its cell if they moved, and any fall of over 0.5 meV per formula unit was kept. The RPA (with screening to 400 eV) and G₀W₀ are single points on r²SCAN's orbitals, with the r²SCAN+rVV10 structures folded back to their small cells (4×4×4 k-points for 12 atoms). Coordinations are Hoppe's effective ones, with their weighted bond lengths. Each rival phase is clamped to the same plane, in the lowest of the orientations that fit it best. The polar phase has the film's named orientation, and is listed again in its own lowest one, which is the fair match for its rivals. Lattices are in the first one's axes. The other methods keep the main one's orientations, which needn't be their lowest, as the functionals differ in how far they favour a denser one. A phase that wasn't found may last in an orientation that fits less well. Two cells' levels are lined up by the mean electrostatic potential at their O atoms. There is no vibrational, surface or interface energy.", "known_errors": ["The checks against measurements give mean differences, for r²SCAN+rVV10 unless another method is named. Our marks were set beforehand. A value's is in brackets, and changes between compositions or stresses have to be within 50% of their size, with 80% going the right way.", "The polar phase's lattice constants, against measured ones of HfO2 with Ce, Y or Zr and of ZrO2: 0.6% off on 16 values (mark 1%). This met our marks.", "The HSE06 gap, against a film of Hf0.5Zr0.5O2: 6% too high on 1 value (mark 10%). This met our marks.", "The tetragonal phase's energy over the monoclinic's at 0 K, against the heats of that change in hot HfO2 and ZrO2: 28% too high on 2 values (mark 30%); the change is 98% off. This missed our marks.", "Whether the dopants with which one lab found a high remanent polarisation (Y, La, Sr, Ba, Nd, Sm and Er) favour polar over monoclinic HfO2, at 6.25%, more than those with a low one (Al, Ga, In, Mg, Co and Ni): 42 of 42 pairs go the right way. This met our marks. The order within either group wasn't tested.", "Which way HfO2's phases move with more Y, Sr, Ba, Mg or Ce, against experiment: 5 of 6 go the right way. This met our marks. The wrong one is Mg's.", "Other dopants weren't checked, nor the effects of vacancies or strain.", "VASP's r²SCAN+rVV10 differs by 6% on 23 energies (of 36 meV per formula unit on average).", "In undoped crystals, on 33 energies (of 47 meV per formula unit on average), the differences from the RPA are 6% for r²SCAN+rVV10, 33% for r²SCAN, 13% for PBEsol, 35% for LDA and 50% for HSE06.", "A doped cell's stress-free phases are searched twice, the second time harder. So a lower form may remain.", "Another quasi-random arrangement of the dopants changed 84 energies between phases by 24% on average, and 28 meV per formula unit at most."], "energy_over_the_polar_phase_meV_per_formula_unit": {"monoclinic (P2₁/c)": {"r²SCAN+rVV10": -27.4, "r²SCAN": -43.0, "PBEsol": -42.8, "LDA": -28.7, "HSE06": -49.7, "RPA@r²SCAN": -27.5, "methods_agree_on_the_sign": "yes"}, "antipolar orthorhombic (Pbca)": {"r²SCAN+rVV10": -90.4, "r²SCAN": -83.5, "PBEsol": -83.9, "LDA": -90.1, "HSE06": -77.5, "methods_agree_on_the_sign": "yes"}, "tetragonal (P4₂/nmc)": {"r²SCAN+rVV10": -11.4, "r²SCAN": -7.3, "PBEsol": -11.6, "LDA": -30.6, "HSE06": -6.6, "RPA@r²SCAN": -7.3, "methods_agree_on_the_sign": "yes"}, "best-oriented polar": {"r²SCAN+rVV10": -64.9, "r²SCAN": -62.1, "PBEsol": -61.6, "LDA": -65.4, "HSE06": -59.0, "RPA@r²SCAN": -54.9, "methods_agree_on_the_sign": "yes"}}, "lowest_of_these": {"r²SCAN+rVV10": "antipolar", "r²SCAN": "antipolar", "PBEsol": "antipolar", "LDA": "antipolar", "HSE06": "antipolar"}, "changes": {"from": "ZrO2, as a (001) film at 0% biaxial strain", "the monoclinic (P2₁/c) phase's energy over that of the polar phase in the film's named orientation, in meV per formula unit": {"r²SCAN+rVV10": 2.9, "r²SCAN": 0.7, "PBEsol": 4.7, "LDA": 6.9, "HSE06": 3.0, "RPA@r²SCAN": 6.6, "methods_agree_on_the_sign": "too close to tell"}, "the antipolar orthorhombic (Pbca) phase's energy over that of the polar phase in the film's named orientation, in meV per formula unit": {"r²SCAN+rVV10": -77.2, "r²SCAN": -74.6, "PBEsol": -73.3, "LDA": -77.1, "HSE06": -71.1, "methods_agree_on_the_sign": "yes"}, "the tetragonal (P4₂/nmc) phase's energy over that of the polar phase in the film's named orientation, in meV per formula unit": {"r²SCAN+rVV10": -43.9, "r²SCAN": -41.8, "PBEsol": -44.5, "LDA": -53.3, "HSE06": -43.6, "RPA@r²SCAN": -42.5, "methods_agree_on_the_sign": "yes"}, "the best-oriented polar phase's energy over that of the polar phase in the film's named orientation, in meV per formula unit": {"r²SCAN+rVV10": -64.9, "r²SCAN": -62.1, "PBEsol": -61.6, "LDA": -65.4, "HSE06": -59.0, "RPA@r²SCAN": -54.9, "methods_agree_on_the_sign": "yes"}, "the polar phase's gap, in eV": {"r²SCAN+rVV10": -0.11, "r²SCAN": -0.09, "PBEsol": -0.13, "LDA": -0.13, "HSE06": -0.1, "G₀W₀@r²SCAN": -0.05, "methods_agree_on_the_sign": "yes"}, "the polar phase's last filled and first empty levels, in eV": {"HSE06": [0.05, -0.05]}}, "phases": {"polar orthorhombic (Pca2₁)": {"search": "PET-MAD relaxed 1 start, of which 1 kept this phase, and r²SCAN+rVV10 refined 1.", "r²SCAN+rVV10": {"a_b_c_A": [5.113, 4.909, 5.19], "volume_per_cation_site_A3": 32.57, "by_element": {"Zr": {"coordination": 6.8, "bond_A": 2.122, "bader_charge_e": 2.68}, "O": {"coordination": 3.4, "bond_A": 2.12, "bader_charge_e": -1.34}}, "mean_anion_shifts_from_fluorite_A": {"tetragonal_along_a": 0.342, "polar_along_c": 0.315, "antipolar_along_c": 0.313}, "mean_stress_in_the_plane_GPa": -15.3}, "r²SCAN": {"a_b_c_A": [5.127, 4.92, 5.202]}, "PBEsol": {"a_b_c_A": [5.099, 4.899, 5.181]}, "LDA": {"a_b_c_A": [5.057, 4.866, 5.146]}, "gap_eV": {"r²SCAN+rVV10": 4.29, "r²SCAN": 4.31, "PBEsol": 3.74, "LDA": 3.77, "HSE06": 5.42, "G₀W₀@r²SCAN": 5.71}}, "monoclinic (P2₁/c)": {"search": "PET-MAD relaxed 4 starts, of which 4 kept this phase, and r²SCAN+rVV10 refined 2.", "r²SCAN+rVV10": {"a_b_c_A": [5.113, 4.909, 5.405], "angles_deg": [82.5, 90.0, 90.0], "volume_per_cation_site_A3": 33.63, "by_element": {"Zr": {"coordination": 6.6, "bond_A": 2.115, "bader_charge_e": 2.67}, "O": {"coordination": 3.4, "bond_A": 2.114, "bader_charge_e": -1.34}}, "mean_stress_in_the_plane_GPa": -14.3}, "r²SCAN": {"a_b_c_A": [5.127, 4.92, 5.446], "angles_deg": [82.3, 90.0, 90.0]}, "PBEsol": {"a_b_c_A": [5.099, 4.899, 5.416], "angles_deg": [82.1, 90.0, 90.0]}, "LDA": {"a_b_c_A": [5.057, 4.866, 5.364], "angles_deg": [82.1, 90.0, 90.0]}, "gap_eV": {"r²SCAN+rVV10": 4.24, "r²SCAN": 4.18, "PBEsol": 3.58, "LDA": 3.61, "HSE06": 5.33}, "last_filled_and_first_empty_levels'_shifts_from_the_polar_phase_eV": {"HSE06": [-0.15, -0.24]}}, "antipolar orthorhombic (Pbca)": {"search": "PET-MAD relaxed 1 start, of which 1 kept this phase, and r²SCAN+rVV10 refined 1.", "r²SCAN+rVV10": {"a_b_c_A": [5.113, 4.909, 5.303], "volume_per_cation_site_A3": 33.28, "by_element": {"Zr": {"coordination": 6.8, "bond_A": 2.144, "bader_charge_e": 2.69}, "O": {"coordination": 3.4, "bond_A": 2.141, "bader_charge_e": -1.34}}, "mean_stress_in_the_plane_GPa": -3.3}, "r²SCAN": {"a_b_c_A": [5.127, 4.92, 5.312]}, "PBEsol": {"a_b_c_A": [5.099, 4.899, 5.292]}, "LDA": {"a_b_c_A": [5.057, 4.866, 5.255]}, "gap_eV": {"r²SCAN+rVV10": 4.32, "r²SCAN": 4.32, "PBEsol": 3.77, "LDA": 3.78, "HSE06": 5.44}, "last_filled_and_first_empty_levels'_shifts_from_the_polar_phase_eV": {"HSE06": [-0.21, -0.19]}}, "tetragonal (P4₂/nmc)": {"search": "PET-MAD relaxed 1 start, of which 1 kept this phase, and r²SCAN+rVV10 refined 1.", "r²SCAN+rVV10": {"a_b_c_A": [5.113, 4.909, 5.245], "volume_per_cation_site_A3": 32.91, "by_element": {"Zr": {"coordination": 6.6, "bond_A": 2.139, "bader_charge_e": 2.69}, "O": {"coordination": 3.3, "bond_A": 2.139, "bader_charge_e": -1.35}}, "mean_stress_in_the_plane_GPa": -8.6}, "r²SCAN": {"a_b_c_A": [5.127, 4.92, 5.269]}, "PBEsol": {"a_b_c_A": [5.099, 4.899, 5.22]}, "LDA": {"a_b_c_A": [5.057, 4.866, 5.152]}, "gap_eV": {"r²SCAN+rVV10": 4.6, "r²SCAN": 4.61, "PBEsol": 4.0, "LDA": 3.96, "HSE06": 5.71}, "last_filled_and_first_empty_levels'_shifts_from_the_polar_phase_eV": {"HSE06": [-0.13, 0.16]}}, "best-oriented polar": {"search": "PET-MAD relaxed 2 starts, of which 2 kept this phase, and r²SCAN+rVV10 refined 2.", "r²SCAN+rVV10": {"a_b_c_A": [5.113, 4.909, 5.325], "volume_per_cation_site_A3": 33.41, "by_element": {"Zr": {"coordination": 6.7, "bond_A": 2.139, "bader_charge_e": 2.69}, "O": {"coordination": 3.4, "bond_A": 2.137, "bader_charge_e": -1.34}}, "mean_stress_in_the_plane_GPa": -4.7}, "r²SCAN": {"a_b_c_A": [5.127, 4.92, 5.34]}, "PBEsol": {"a_b_c_A": [5.099, 4.899, 5.313]}, "LDA": {"a_b_c_A": [5.057, 4.866, 5.272]}, "gap_eV": {"r²SCAN+rVV10": 4.31, "r²SCAN": 4.31, "PBEsol": 3.76, "LDA": 3.79, "HSE06": 5.42}, "last_filled_and_first_empty_levels'_shifts_from_the_polar_phase_eV": {"HSE06": [-0.12, -0.12]}}, "non-polar orthorhombic (Pbcn)": {"not_found": "It wasn't found without stress, so it wasn't tried as a film."}}, "r²SCAN+rVV10_structure_of_the_polar_phase": {"cell_A": [[10.225, 0.0, 0.0], [0.0, 9.818, 0.0], [-0.001, -0.002, 10.38]], "fractional_positions": {"Zr": "0.0162 0.0101 0.0000; 0.0162 0.0101 0.5000; 0.9839 0.2399 0.2500; 0.9839 0.2399 0.7500; 0.0162 0.5101 0.0000; 0.0161 0.5101 0.5000; 0.9839 0.7399 0.2500; 0.9839 0.7399 0.7500; 0.2338 0.0100 0.2500; 0.2338 0.0100 0.7500; 0.2662 0.2400 0.0000; 0.2662 0.2400 0.5000; 0.2338 0.5100 0.2500; 0.2338 0.5100 0.7500; 0.2662 0.7400 0.0000; 0.2662 0.7400 0.5000; 0.5161 0.0101 0.0000; 0.5161 0.0101 0.5000; 0.4839 0.2399 0.2500; 0.4839 0.2399 0.7500; 0.5161 0.5101 0.0000; 0.5162 0.5101 0.5000; 0.4839 0.7399 0.2500; 0.4839 0.7399 0.7500; 0.7338 0.0100 0.2500; 0.7338 0.0100 0.7500; 0.7662 0.2400 0.0000; 0.7662 0.2400 0.5000; 0.7338 0.5100 0.2500; 0.7338 0.5100 0.7500; 0.7662 0.7400 0.0000; 0.7662 0.7400 0.5000", "O": "0.1299 0.1482 0.1252; 0.1201 0.1482 0.3752; 0.1299 0.1482 0.6252; 0.1201 0.1482 0.8752; 0.0629 0.4142 0.1854; 0.1870 0.4141 0.4355; 0.0629 0.4142 0.6854; 0.1870 0.4142 0.9355; 0.1299 0.6482 0.1252; 0.1201 0.6482 0.3752; 0.1299 0.6482 0.6252; 0.1201 0.6482 0.8752; 0.0629 0.9142 0.1855; 0.1870 0.9141 0.4355; 0.0629 0.9142 0.6854; 0.1870 0.9142 0.9355; 0.3798 0.1018 0.1251; 0.3701 0.1018 0.3751; 0.3798 0.1018 0.6251; 0.3701 0.1018 0.8751; 0.3130 0.3358 0.1856; 0.4370 0.3358 0.4355; 0.3130 0.3358 0.6856; 0.4370 0.3358 0.9355; 0.3798 0.6018 0.1251; 0.3701 0.6018 0.3751; 0.3798 0.6018 0.6251; 0.3701 0.6018 0.8751; 0.3130 0.8358 0.1856; 0.4370 0.8358 0.4355; 0.3130 0.8358 0.6856; 0.4370 0.8358 0.9355; 0.6299 0.1482 0.1252; 0.6201 0.1482 0.3752; 0.6299 0.1482 0.6252; 0.6201 0.1482 0.8752; 0.5629 0.4142 0.1854; 0.6870 0.4142 0.4355; 0.5629 0.4142 0.6854; 0.6870 0.4142 0.9355; 0.6299 0.6482 0.1252; 0.6201 0.6482 0.3752; 0.6299 0.6482 0.6252; 0.6201 0.6482 0.8752; 0.5629 0.9142 0.1854; 0.6870 0.9142 0.4355; 0.5629 0.9142 0.6855; 0.6870 0.9141 0.9355; 0.8798 0.1018 0.1251; 0.8701 0.1018 0.3751; 0.8798 0.1018 0.6251; 0.8701 0.1018 0.8751; 0.8130 0.3358 0.1856; 0.9370 0.3358 0.4355; 0.8130 0.3358 0.6856; 0.9370 0.3358 0.9355; 0.8798 0.6018 0.1251; 0.8701 0.6018 0.3751; 0.8798 0.6018 0.6251; 0.8701 0.6018 0.8751; 0.8130 0.8358 0.1856; 0.9370 0.8358 0.4355; 0.8130 0.8358 0.6856; 0.9370 0.8358 0.9355"}}, "run_times": ["one phase's search with PET-MAD, and its r²SCAN+rVV10 relaxations in our DFT code, 5 runs (96 atoms): 53 to 155 s each on 4 vCPUs (AMD EPYC).", "tighter r²SCAN+rVV10 relaxations of the phases in our DFT code, 6 runs (96 atoms): 40 to 62 s each on 8 vCPUs (AMD EPYC).", "one phase's r²SCAN+rVV10 relaxations in our DFT code as a clamped film, with starts and steps from PET-MAD, 5 runs (96 atoms): 65 to 193 s each on 4 vCPUs (AMD EPYC).", "r²SCAN+rVV10 single points in our DFT code, with a search for lower electronic states and Bader charges (96 atoms): 832 s on 8 vCPUs (AMD EPYC).", "the phases, bands and saddle relaxed again in r²SCAN, in our DFT code, with steps from PET-MAD (96 atoms): 1,913 s on 8 vCPUs (AMD EPYC).", "tighter r²SCAN relaxations of the phases in our DFT code (96 atoms): 150 s on 8 vCPUs (AMD EPYC).", "r²SCAN single points in our DFT code, with a search for lower electronic states (96 atoms): 237 s on 16 vCPUs (AMD EPYC).", "the phases, bands and saddle relaxed again in PBEsol, in our DFT code, with steps from PET-MAD (96 atoms): 1,039 s on 4 vCPUs (AMD EPYC).", "tighter PBEsol relaxations of the phases in our DFT code (96 atoms): 281 s on 8 vCPUs (Intel Xeon).", "PBEsol single points in our DFT code, with a search for lower electronic states (96 atoms): 122 s on 8 vCPUs (AMD EPYC).", "the phases, bands and saddle relaxed again in LDA, in our DFT code, with steps from PET-MAD (96 atoms): 1,051 s on 8 vCPUs (AMD EPYC).", "tighter LDA relaxations of the phases in our DFT code (96 atoms): 463 s on 8 vCPUs (Intel Xeon).", "LDA single points in our DFT code, with a search for lower electronic states (96 atoms): 46 s on 16 vCPUs (AMD EPYC).", "HSE06 single points in our DFT code, with a search for lower electronic states (96 atoms): 63 s on one H200.", "single point with r²SCAN, then the RPA, in our DFT code, 6 runs (12 atoms): 14 to 24 s each on one H200.", "single point with r²SCAN, then the RPA, in our DFT code (12 atoms): 16 s on one H100.", "single point with r²SCAN, then GW, in our DFT code (12 atoms): 12 s on one H200."]}